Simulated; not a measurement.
{"formula": "C10H6O4N4", "space_group": "Fmmm", "property": "effective masses", "method": {"name": "r²SCAN+rVV10 without spin–orbit coupling or phonons, as the bare bands' conductivity masses, averaged over each edge's carriers at 300 K", "program": "The DFT code and BoltzTraP2 26.3.1", "known_error": "We have no test on crystals of molecules, whose masses depend strongly on the functional, and whose real carriers often hop as small polarons."}, "notes": ["A carrier's mass is the harmonic mean over directions.", "The distance to the next band is the least at one k-point, among the states within 0.1 eV of the edge.", "Coordinates of k are in the reciprocal axes of the conventional cell.", "The remaining notes are on the crystal's structure and ground state.", "In a crystal of molecules, the gap in r²SCAN+rVV10 was typically 35 to 45% narrower than by G₀W₀ in our tests."], "values": {"electron_mass_mₑ": 1.6, "electron_masses_by_direction_mₑ": {"along c": 0.66, "along b": 5.6, "along a": 8.0}, "electron_density_of_states_mass_mₑ": 4.2, "effective_density_of_conduction_states_at_300_K_per_cm3": 2.1e+20, "conduction_bottom_at": "near k = (0, 0.25, 0)", "distance_to_the_next_conduction_band_eV": 0.18, "hole_mass_mₑ": 2.0, "hole_masses_by_direction_mₑ": {"along b": 1.3, "along a": 1.4, "along c": 45}, "hole_density_of_states_mass_mₑ": 2.6, "effective_density_of_valence_states_at_300_K_per_cm3": 1.1e+20, "valence_top_at": "Γ", "distance_to_the_next_valence_band_eV": 0.25}, "structure": {"cell": {"a": 5.846, "b": 8.907, "c": 17.129}, "sites": [["C", "8h", 0, 0.1576, 0], ["C", "16m", 0, 0.0791, 0.07], ["C", "16m", 0, 0.1616, 0.144], ["H", "8h", 0, 0.2792, 0], ["H", "16m", 0, 0.1256, 0.2648], ["O", "16m", 0, 0.1985, 0.3521], ["N", "16m", 0, 0.077, 0.2088]], "relaxed_in": "r²SCAN+rVV10", "starting_structure": "a measured one from the Crystallography Open Database"}, "ground_state": {"method": "r²SCAN+rVV10", "program": "dft", "energy_above_hull_meV_per_atom": 213, "magnetic_order": "none"}, "notes_on_the_results": {"notes": ["The remaining notes are on the crystal's structure and ground state.", "Its volume ends 6% smaller than in the measured structure from which it began. The calculation leaves out thermal and zero-point expansion."]}, "run_times": {"this_property": ["r²SCAN+rVV10 single point with band energies, 5 runs (24 atoms, 48 k-points): from 6 s (bands at 54 k-points) to 16 s (bands at 282 k-points) on 16 vCPUs (AMD EPYC), summing to 60 s.", "BoltzTraP2, band interpolation and Boltzmann transport (24 atoms, 4 bands, 549 irreducible k-points): 6 s on 4 vCPUs (AMD EPYC).", "Together these used 16 vCPU-minutes."]}}